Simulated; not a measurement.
{"material": "amorphous Nb₀.₆Si₀.₄O₁.₉₇N₀.₂₂ on GaN", "family": "amorphous insulators on GaN and silicon carbide", "design": {"channel": "GaN", "host": "Nb", "guest": "Si", "share": 0.4, "nitrogen": 0.1}, "what": "one cell of amorphous Nb₀.₆Si₀.₄O₁.₉₇N₀.₂₂", "formula": "Nb19N7O63Si13", "method": "Quenched from the melt with the learned potential PET-MAD, which also gave the vibrations, and relaxed with its cell in r²SCAN (our DFT code). The gap with vibrations is from one snapshot, so its difference from the gap at rest is noisy. A gap is at Γ. It passes over one filled level for every 20 anions, and up to as many empty ones that are spread over fewer than ten atoms. The optical permittivity is from r²SCAN in VASP.", "check_against_measurements": {"summary": "Barriers for holes were compared with 18 photoemission values from three groups, mostly of simple oxides on GaN. A change of insulator within one group's values was 0.63 eV off, against 1.03 eV for predicting no change, but among the metal oxides alone it was hardly better than predicting no change. Barriers for electrons failed the same check (1.6 eV off, no better than no change), and oxynitrides, the interface's own dipole and the other properties are unchecked.", "properties": {"barrier for holes": {"bar": "missed, with an error in a change of 0.63 eV, where 0.5 was allowed and predicting no change gives 1.03", "least_change_taken_as_resolved": "0.65 eV"}}, "failed": {"barrier for electrons": "an error in a change of 1.63 eV, against a bar of 0.50 and 1.60 for predicting no change"}}, "known_limit": "Against 12 measured cases on GaN and SiC, ten of this method's conduction edges were within about 0.8 eV, as often high as low. MgO's was about 3 eV too low, and that of an oxide of Al and Ti 1.5 eV too high. So a change in the barrier for electrons between insulators was no better than predicting none.", "caveats": ["By our own rule, a cell is partly crystallised if its cations' strongest Bragg peak is over half a perfect crystal's. Glassy ones have 0.15 to 0.4 of it, and some lie between.", "The hybrid's gaps of these glasses can miss those of real films by about 2 eV either way. Silica's is 9.9 eV against a measured 8.9 (Afanas'ev and Stesmans, 2000), and MgO's barriers on GaN are 2.3 eV for holes and 0.1 for electrons, against a measured 1.2 and 2.8 (Supardan and colleagues, 2019)."], "quench_ps": 13.8, "partly_crystallised": false, "gap_ev": {"r2scan": 3.012, "hse06": 3.901, "dielectric_dependent_pbe0": 5.142, "dielectric_dependent_pbe0_with_vibrations": 5.468}, "cations": {"Nb": {"anions_around": 4.842, "median_bond_angstrom": 1.924}, "Si": {"anions_around": 4.077, "median_bond_angstrom": 1.62}}, "largest_force_left_ev_angstrom": 0.037, "structure_from_learned_potential": {"lattice_angstrom": [[12.214, 0.0, 0.0], [0.0, 12.214, 0.0], [0.0, 0.0, 12.214]], "sites_fractional": [["O", 0.7559, 0.6821, 0.4258], ["Nb", 0.3253, 0.9632, 0.3351], ["Nb", 0.1276, 0.1662, 0.6876], ["O", 0.7241, 0.8902, 0.4839], ["Nb", 0.9364, 0.0148, 0.8006], ["O", 0.7573, 0.3888, 0.4094], ["O", 0.5446, 0.3823, 0.9817], ["Nb", 0.0304, 0.6021, 0.2799], ["O", 0.2282, 0.6704, 0.5075], ["O", 0.1983, 0.0339, 0.3798], ["Si", 0.7809, 0.8069, 0.4004], ["O", 0.3422, 0.3192, 0.0254], ["O", 0.5749, 0.0132, 0.2582], ["O", 0.8533, 0.5375, 0.5694], ["O", 0.6091, 0.537, 0.3417], ["Nb", 0.4706, 0.9108, 0.7679], ["O", 0.4669, 0.6096, 0.9879], ["N", 0.3169, 0.7884, 0.0652], ["Si", 0.873, 0.1528, 0.2853], ["O", 0.9553, 0.7061, 0.2031], ["O", 0.1736, 0.0427, 0.0337], ["Nb", 0.2002, 0.8935, 0.0839], ["O", 0.2249, 0.4306, 0.8809], ["O", 0.7858, 0.9861, 0.8072], ["N", 0.3764, 0.1347, 0.3208], ["O", 0.6904, 0.1647, 0.7459], ["O", 0.2903, 0.8114, 0.3561], ["O", 0.0212, 0.4549, 0.2432], ["O", 0.9149, 0.0253, 0.2664], ["O", 0.723, 0.1234, 0.9554], ["Si", 0.1659, 0.6986, 0.6218], ["Si", 0.4616, 0.3471, 0.0778], ["Si", 0.0892, 0.1357, 0.9942], ["N", 0.5287, 0.8465, 0.6406], ["O", 0.5062, 0.2356, 0.1356], ["O", 0.1586, 0.2309, 0.929], ["O", 0.0542, 0.4656, 0.5185], ["Si", 0.2725, 0.6844, 0.3834], ["O", 0.995, 0.88, 0.7844], ["Nb", 0.6067, 0.8448, 0.2285], ["O", 0.086, 0.3138, 0.6625], ["O", 0.1409, 0.8437, 0.9445], ["O", 0.201, 0.2544, 0.2684], ["O", 0.6655, 0.5616, 0.8552], ["O", 0.5523, 0.8853, 0.0881], ["Si", 0.3853, 0.1618, 0.6574], ["Nb", 0.8508, 0.1867, 0.0214], ["O", 0.1879, 0.3183, 0.4616], ["O", 0.6846, 0.2594, 0.5575], ["Si", 0.2205, 0.3405, 0.978], ["Nb", 0.5388, 0.5131, 0.8904], ["O", 0.6021, 0.0639, 0.5684], ["Si", 0.9753, 0.5685, 0.5399], ["Si", 0.7112, 0.2673, 0.4289], ["N", 0.4336, 0.5037, 0.7679], ["Nb", 0.4954, 0.5723, 0.2576], ["O", 0.0771, 0.8774, 0.1816], ["O", 0.9717, 0.1149, 0.6915], ["Si", 0.6868, 0.0711, 0.839], ["O", 0.9725, 0.6218, 0.4155], ["O", 0.2298, 0.6452, 0.7266], ["N", 0.5373, 0.7008, 0.1818], ["O", 0.3774, 0.6095, 0.3554], ["O", 0.9198, 0.8346, 0.399], ["Si", 0.6183, 0.1783, 0.6362], ["Nb", 0.289, 0.5024, 0.7571], ["O", 0.2512, 0.4424, 0.6192], ["O", 0.6211, 0.5246, 0.5711], ["Nb", 0.4617, 0.7628, 0.0315], ["O", 0.5974, 0.2445, 0.3607], ["Nb", 0.5673, 0.9207, 0.5145], ["Nb", 0.2503, 0.1812, 0.4169], ["O", 0.1763, 0.6418, 0.2982], ["Nb", 0.5172, 0.1527, 0.2664], ["Nb", 0.1659, 0.8866, 0.7967], ["Nb", 0.9314, 0.8711, 0.253], ["O", 0.9767, 0.234, 0.2998], ["O", 0.8075, 0.1838, 0.1743], ["O", 0.7947, 0.1699, 0.3901], ["O", 0.2785, 0.2101, 0.7207], ["Nb", 0.0799, 0.3091, 0.2062], ["O", 0.154, 0.1243, 0.5521], ["N", 0.9679, 0.0929, 0.9373], ["Si", 0.1448, 0.3848, 0.5659], ["O", 0.5715, 0.0095, 0.838], ["N", 0.7668, 0.8371, 0.2565], ["O", 0.3129, 0.9607, 0.1835], ["O", 0.3576, 0.1805, 0.5268], ["Nb", 0.7208, 0.5318, 0.4751], ["O", 0.4566, 0.4464, 0.17], ["O", 0.1415, 0.0379, 0.7926], ["O", 0.5, 0.2262, 0.6744], ["O", 0.1612, 0.8268, 0.6502], ["O", 0.0271, 0.1992, 0.098], ["O", 0.4282, 0.9636, 0.4524], ["O", 0.0408, 0.6524, 0.6176], ["O", 0.3153, 0.88, 0.8038], ["O", 0.1462, 0.3798, 0.0804], ["O", 0.8562, 0.3188, 0.9777], ["O", 0.4005, 0.0364, 0.6927], ["O", 0.5561, 0.8255, 0.3707], ["O", 0.4941, 0.8065, 0.8838]]}, "structure_after_r2scan": {"lattice_angstrom": [[11.784, -0.187, -0.12], [-0.187, 12.29, -0.38], [-0.12, -0.38, 12.379]], "sites_fractional": [["O", 0.7497, 0.6879, 0.4232], ["Nb", 0.315, 0.9636, 0.356], ["Nb", 0.1363, 0.174, 0.743], ["O", 0.7345, 0.8958, 0.4872], ["Nb", 0.9306, 0.0247, 0.8223], ["O", 0.748, 0.3933, 0.3907], ["O", 0.5541, 0.3917, 0.9828], ["Nb", 0.0211, 0.5959, 0.2853], ["O", 0.2301, 0.6514, 0.5161], ["O", 0.1879, 0.0462, 0.3948], ["Si", 0.7862, 0.8089, 0.4008], ["O", 0.3506, 0.3099, 0.0119], ["O", 0.5655, 0.0183, 0.2324], ["O", 0.8236, 0.5395, 0.5688], ["O", 0.6128, 0.5492, 0.3086], ["Nb", 0.4588, 0.9512, 0.7575], ["O", 0.5206, 0.6332, 0.9411], ["N", 0.3297, 0.792, 0.0322], ["Si", 0.8826, 0.1387, 0.2883], ["O", 0.9421, 0.694, 0.2118], ["O", 0.2096, 0.0202, 0.026], ["Nb", 0.2113, 0.88, 0.078], ["O", 0.2228, 0.4169, 0.8741], ["O", 0.7709, 0.0171, 0.8323], ["N", 0.3634, 0.1331, 0.3026], ["O", 0.6972, 0.193, 0.7447], ["O", 0.2806, 0.8217, 0.4041], ["O", 0.0208, 0.4561, 0.2285], ["O", 0.9331, 0.0168, 0.2857], ["O", 0.7173, 0.1869, 0.9536], ["Si", 0.1708, 0.6532, 0.6336], ["Si", 0.4662, 0.3565, 0.0735], ["Si", 0.1153, 0.1101, 0.9889], ["N", 0.522, 0.8793, 0.6338], ["O", 0.5115, 0.2582, 0.1442], ["O", 0.1644, 0.2203, 0.9213], ["O", 0.9986, 0.4142, 0.5258], ["Si", 0.2686, 0.6898, 0.4001], ["O", 0.9859, 0.8987, 0.7572], ["Nb", 0.6046, 0.855, 0.2206], ["O", 0.0793, 0.3048, 0.6873], ["O", 0.1273, 0.8286, 0.9306], ["O", 0.2047, 0.3042, 0.2941], ["O", 0.6824, 0.4965, 0.8124], ["O", 0.5867, 0.8815, 0.0662], ["Si", 0.3856, 0.1932, 0.6425], ["Nb", 0.8504, 0.1801, 0.0428], ["O", 0.112, 0.2419, 0.4814], ["O", 0.7093, 0.278, 0.555], ["Si", 0.2247, 0.3386, 0.9726], ["Nb", 0.5517, 0.4943, 0.8688], ["O", 0.6248, 0.0818, 0.5658], ["Si", 0.9547, 0.5367, 0.5418], ["Si", 0.7179, 0.2721, 0.4247], ["N", 0.4346, 0.4569, 0.7571], ["Nb", 0.4866, 0.5906, 0.2441], ["O", 0.0708, 0.8623, 0.1642], ["O", 0.962, 0.1395, 0.7436], ["Si", 0.6791, 0.115, 0.843], ["O", 0.9661, 0.5889, 0.4225], ["O", 0.2418, 0.5888, 0.7201], ["N", 0.5252, 0.7163, 0.1697], ["O", 0.3806, 0.6315, 0.354], ["O", 0.9307, 0.8263, 0.3976], ["Si", 0.6347, 0.2021, 0.6288], ["Nb", 0.2845, 0.4404, 0.7339], ["O", 0.2239, 0.4119, 0.5814], ["O", 0.5851, 0.53, 0.5305], ["Nb", 0.484, 0.7756, 0.9953], ["O", 0.5948, 0.2295, 0.37], ["Nb", 0.5777, 0.9399, 0.5115], ["Nb", 0.2396, 0.1957, 0.3988], ["O", 0.1689, 0.6537, 0.3089], ["Nb", 0.51, 0.1561, 0.2559], ["Nb", 0.1495, 0.8812, 0.7994], ["Nb", 0.9371, 0.8615, 0.2533], ["O", 0.9819, 0.2293, 0.2772], ["O", 0.802, 0.1337, 0.1773], ["O", 0.806, 0.1769, 0.3889], ["O", 0.2944, 0.2544, 0.7236], ["Nb", 0.0855, 0.3093, 0.1898], ["O", 0.1631, 0.0744, 0.6452], ["N", 0.9646, 0.0839, 0.9795], ["Si", 0.103, 0.3455, 0.5668], ["O", 0.5542, 0.0593, 0.8402], ["N", 0.7673, 0.8403, 0.261], ["O", 0.3035, 0.9231, 0.2094], ["O", 0.3391, 0.2093, 0.5187], ["Nb", 0.7039, 0.5375, 0.4559], ["O", 0.4401, 0.466, 0.1511], ["O", 0.1155, 0.0442, 0.8511], ["O", 0.5107, 0.2512, 0.6491], ["O", 0.1635, 0.7772, 0.6835], ["O", 0.1171, 0.1784, 0.1101], ["O", 0.4379, 0.9963, 0.4497], ["O", 0.0409, 0.6064, 0.6231], ["O", 0.3014, 0.9271, 0.7968], ["O", 0.1564, 0.3863, 0.0745], ["O", 0.9281, 0.3024, 0.076], ["O", 0.398, 0.0704, 0.6757], ["O", 0.5557, 0.8496, 0.3636], ["O", 0.4904, 0.8436, 0.8626]]}, "run_times": ["r²SCAN and HSE06 on the channel's crystal in our DFT code (4 atoms): 11 s on 16 vCPUs (Intel Xeon).", "melt, quench and vibrations of the glass with PET-MAD, 6 runs (102 atoms): 2,163 to 2,194 s each on 4 vCPUs (AMD EPYC).", "r²SCAN relaxation of the glass in our DFT code, 6 runs (102 atoms): 288 to 821 s each on 16 vCPUs (Intel Xeon).", "levels of the glass in our DFT code, once with HSE06 and twice with dielectric-dependent PBE0, 6 runs (102 atoms): 334 to 805 s each on 16 vCPUs (Intel Xeon).", "melt and quench of the insulator on the channel with PET-MAD, 10 runs (288 atoms): 973 to 1,496 s each on 16 vCPUs (AMD EPYC, Intel Xeon).", "r²SCAN relaxation of the stack in our DFT code, 10 runs (378 atoms): 355 to 1,874 s each on 16 vCPUs (Intel Xeon)."]}